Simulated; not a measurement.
{"formula": "Nb0.722Cr0.278Si2", "space_group": "P6_222", "property": "random alloy", "of": {"alloy": "Nb1-xCrxSi2", "x": 0.278}, "method": {"name": "r²SCAN on a special quasirandom cell of 54 atoms, at 0 K and without the entropy of mixing", "program": "The DFT code, and icet 4.0 for the arrangement", "known_error": "We have no test on such alloys, and in our tests on eight alloys of two metals, the mixing energy missed the measured or fitted one by 17 meV per atom on average, and by 48 in Cu–Au."}, "notes": ["In our tests on metals, r²SCAN made strong magnets' moments 14% too large on average, and gave moments to many that have no magnetic order, which can also shift a mixing energy.", "The distances are means over each shared site's 10 nearest atoms.", "r²SCAN puts the magnetic metals Cr, Fe and Co too low in energy beside many of their compounds, so one that has been made can seem unstable, most of all where that element is among its competing phases. In our tests, the formation energies of CoSb, Co₂P, Zr₂Co, HfCo₂, FeGe, FeSi and Cr₃Si lay about 0.1 to 0.2 eV per atom above measured ones, but those of Pt's alloys with Cr or Fe (CrPt₃, FePt, FePt₃ and Fe₃Pt) lay about as far below."], "caution": "Some of these results are doubtful; see the notes after them.", "structure": {"cell": {"a": 4.703, "c": 6.509}, "sites": [[{"Nb": 0.722, "Cr": 0.278}, "3c", 0.5, 0, 0], ["Si", "6i", 0.1601, 0.3202, 0]], "relaxed_in": "r²SCAN", "starting_structure": "one between the relaxed NbSi2 and CrSi2, both begun in the structure of NbSi2, which is a measured one from the Crystallography Open Database"}, "values": {"mixing_energy_meV_per_atom": 52.4, "interaction_parameter_eV_per_shared_site": 0.784, "formation_energy_eV_per_atom": -0.402, "net_spin_moment_μB_per_atom": 0.04, "mean_sizes_of_spin_moments_in_atomic_spheres_μB": {"Cr": 0.96}, "density_g_per_cm3": 5.5, "volume_Å3_per_atom": 13.85, "volume_above_vegards_law_percent": 1.2, "mean_nearest_neighbour_distances_Å": {"Nb–Si": 2.68, "Cr–Si": 2.61}}, "ground_state": {"method": "r²SCAN", "program": "dft", "energy_above_hull_meV_per_atom": 58}, "notes_on_the_results": {"notes": ["The cell has no gap in r²SCAN, so HSE06 wasn't run.", "Among measured and predicted phases the hull is of NbSi2 (P6_422) and CrSi2 (I4/mmm), and lies 6 meV per atom below the end members in this structure, from which the mixing energy is taken.", "The mixing energy takes the end members on the cell's own k-points, and would be 52.4 meV per atom with them on their usual meshes. In our tests on small cells of metals, the k-points left errors of up to 4 meV per atom in the mixing energy.", "Neither end member was found to have moments, and the cell was started with parallel spins on Nb. Another cell, which was started without spin, gave a mixing energy of 54.1 meV per atom, at x = 0.278. No other start was tried, so a lower state may exist.", "Of its spins, 1 of the 4 on Cr ended against the net moment, and none had turned over.", "The structure is the supercell's average, in NbSi2's symmetry, and the atoms lie up to 0.12 Å from its sites. A learned potential took the relaxation's first steps, and DFT finished it.", "The formation energy is relative to antiferromagnetic bcc Cr, bcc Nb and diamond Si.", "The CrSi₂ on the hull lies 21 meV per atom below a measured form, which is in space group P6_422 (COD 1532201)."]}, "run_times": {"this_property": ["r²SCAN single point, 5 runs (9 atoms): from 7 s (384 k-points, light settings) to 12 s (968 k-points) on 4 vCPUs (AMD EPYC), summing to 50 s.", "r²SCAN relaxation (9 atoms, 384 k-points, 4 steps): 10 s on 4 vCPUs (AMD EPYC).", "r²SCAN single point with band energies (9 atoms, 384 k-points, bands at 152 k-points): 21 s on 4 vCPUs (AMD EPYC).", "The learned potential PET-OMat, first guess at the structure, which DFT may not use (9 atoms): 6 s on 4 vCPUs (AMD EPYC).", "r²SCAN single point, 5 runs (9 atoms): from 8 s (108 k-points, spin-polarised) to 15 s (648 k-points) on 4 vCPUs, summing to 54 s.", "r²SCAN single point, 2 runs (54 atoms, 108 k-points): 2.5 min and 7.1 min (spin-polarised) on 16 vCPUs (Intel Xeon).", "r²SCAN relaxation (9 atoms, 245 k-points, 5 steps): 8 s on 4 vCPUs (Intel Xeon).", "r²SCAN relaxation, 2 runs (54 atoms, 60 k-points, 5 steps): 2.7 min and 6.4 min (spin-polarised) on 16 vCPUs (Intel Xeon).", "r²SCAN single point with band energies, 3 runs (9 atoms, 245 k-points): from 5 s (bands at 9 k-points) to 12 s (bands at 111 k-points) on 4 vCPUs (Intel Xeon), summing to 25 s.", "The learned potential PET-OMat, relaxations of the shaken end members, with the choice of their supercell (54 atoms): 13 s on 4 vCPUs (AMD EPYC).", "icet and the learned potential PET-OMat, search for a special quasirandom structure, and its relaxation to start DFT from (54 atoms): 14 s on 4 vCPUs (AMD EPYC).", "Together these used 5.2 vCPU-hours.", "Its runs, timed or not, include those on its pure end members."]}}